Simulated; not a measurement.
{"material": "amorphous B₀.₆Y₀.₄O₁.₅ on 4H-SiC", "family": "amorphous insulators on GaN and silicon carbide", "design": {"channel": "4H-SiC", "host": "B", "guest": "Y", "share": 0.4, "nitrogen": 0}, "what": "one periodic stack of amorphous B₀.₆Y₀.₄O₁.₅ and 4H-SiC(0001), with two interfaces", "formula": "Y17B25C120H24O75Si120", "method": "Quenched from the melt with the learned potential PET-MAD, and partly relaxed in r²SCAN with the channel's inner planes held. The barriers use this stack's line-up, HSE06 edges for the channel, and dielectric-dependent PBE0 edges for the vibrating glass. The channel is two mirrored halves, whose backs are capped with hydrogen and face each other across a gap.", "check_against_measurements": {"summary": "Barriers for holes were compared with 18 photoemission values from three groups, mostly of simple oxides on GaN. A change of insulator within one group's values was 0.63 eV off, against 1.03 eV for predicting no change, but among the metal oxides alone it was hardly better than predicting no change. Barriers for electrons failed the same check (1.6 eV off, no better than no change), and oxynitrides, the interface's own dipole and the other properties are unchecked.", "properties": {"barrier for holes": {"bar": "missed, with an error in a change of 0.63 eV, where 0.5 was allowed and predicting no change gives 1.03", "least_change_taken_as_resolved": "0.65 eV"}}, "failed": {"barrier for electrons": "an error in a change of 1.63 eV, against a bar of 0.50 and 1.60 for predicting no change"}}, "known_limit": "Against 12 measured cases on GaN and SiC, ten of this method's conduction edges were within about 0.8 eV, as often high as low. MgO's was about 3 eV too low, and that of an oxide of Al and Ti 1.5 eV too high. So a change in the barrier for electrons between insulators was no better than predicting none.", "caveats": ["By our own rule, a cell is partly crystallised if its cations' strongest Bragg peak is over half a perfect crystal's. Glassy ones have 0.15 to 0.4 of it, and some lie between.", "The hybrid's gaps of these glasses can miss those of real films by about 2 eV either way. Silica's is 9.9 eV against a measured 8.9 (Afanas'ev and Stesmans, 2000), and MgO's barriers on GaN are 2.3 eV for holes and 0.1 for electrons, against a measured 1.2 and 2.8 (Supardan and colleagues, 2019)."], "quench_ps": 13.8, "partly_crystallised": false, "strongest_bragg_peak_of_the_cations": 0.194, "barriers_ev": {"electrons": 1.663, "holes": 2.95}, "r2scan_gap_at_one_k_point_ev": 2.585, "largest_force_left_ev_angstrom": 0.097, "structure_from_learned_potential": {"lattice_angstrom": [[9.228, 5.328, 0.0], [-9.228, 5.328, 0.0], [0.0, 0.0, 44.821]], "sites_fractional": [["Si", 0.0002, 0.5037, 0.6135], ["Si", 0.166, 0.836, 0.6131], ["Si", 0.998, 0.0053, 0.6147], ["Si", 0.1697, 0.3395, 0.6115], ["Si", 0.3325, 0.6648, 0.6097], ["Si", 0.3394, 0.1709, 0.6123], ["Si", 0.4945, 0.5025, 0.6106], ["Si", 0.667, 0.8356, 0.6115], ["Si", 0.4964, 0.0011, 0.6104], ["Si", 0.6623, 0.3333, 0.6082], ["Si", 0.8315, 0.6685, 0.6127], ["Si", 0.8286, 0.1672, 0.6121], ["C", 0.1657, 0.6684, 0.598], ["C", 0.3303, 0.002, 0.5973], ["C", 0.1685, 0.1694, 0.5999], ["C", 0.3311, 0.5007, 0.5953], ["C", 0.4989, 0.8337, 0.5973], ["C", 0.4981, 0.3371, 0.5964], ["C", 0.6655, 0.6674, 0.5979], ["C", 0.8334, 0.003, 0.5978], ["C", 0.6648, 0.1676, 0.5964], ["C", 0.8331, 0.5018, 0.5982], ["C", 0.9983, 0.8369, 0.5994], ["C", 0.9992, 0.3353, 0.599], ["Si", 0.1662, 0.6668, 0.5557], ["Si", 0.3322, 0.0002, 0.5555], ["Si", 0.1668, 0.1666, 0.5563], ["Si", 0.3327, 0.4998, 0.5543], ["Si", 0.4999, 0.8333, 0.5552], ["Si", 0.499, 0.3338, 0.5547], ["Si", 0.6667, 0.6669, 0.5555], ["Si", 0.8337, 0.0005, 0.5557], ["Si", 0.6666, 0.1665, 0.5548], ["Si", 0.834, 0.5008, 0.5555], ["Si", 0.9996, 0.8344, 0.5564], ["Si", 1.0, 0.3339, 0.556], ["C", 0.1667, 0.5, 0.5413], ["C", 0.3333, 0.8333, 0.5413], ["C", 0.1667, 1.0, 0.5413], ["C", 0.3333, 0.3333, 0.5413], ["C", 0.5, 0.6667, 0.5413], ["C", 0.5, 0.1667, 0.5413], ["C", 0.6667, 0.5, 0.5413], ["C", 0.8333, 0.8333, 0.5413], ["C", 0.6667, 1.0, 0.5413], ["C", 0.8333, 0.3333, 0.5413], ["C", 0.0, 0.6667, 0.5413], ["C", 0.0, 0.1667, 0.5413], ["Si", 0.1667, 0.5, 0.4991], ["Si", 0.3333, 0.8333, 0.4991], ["Si", 0.1667, 1.0, 0.4991], ["Si", 0.3333, 0.3333, 0.4991], ["Si", 0.5, 0.6667, 0.4991], ["Si", 0.5, 0.1667, 0.4991], ["Si", 0.6667, 0.5, 0.4991], ["Si", 0.8333, 0.8333, 0.4991], ["Si", 0.6667, 1.0, 0.4991], ["Si", 0.8333, 0.3333, 0.4991], ["Si", 0.0, 0.6667, 0.4991], ["Si", 0.0, 0.1667, 0.4991], ["C", 0.1667, 0.6667, 0.485], ["C", 0.3333, 0.0, 0.485], ["C", 0.1667, 0.1667, 0.485], ["C", 0.3333, 0.5, 0.485], ["C", 0.5, 0.8333, 0.485], ["C", 0.5, 0.3333, 0.485], ["C", 0.6667, 0.6667, 0.485], ["C", 0.8333, 0.0, 0.485], ["C", 0.6667, 0.1667, 0.485], ["C", 0.8333, 0.5, 0.485], ["C", 0.0, 0.8333, 0.485], ["C", 0.0, 0.3333, 0.485], ["Si", 0.1667, 0.6667, 0.4429], ["Si", 0.3333, 0.0, 0.4429], ["Si", 0.1667, 0.1667, 0.4429], ["Si", 0.3333, 0.5, 0.4429], ["Si", 0.5, 0.8333, 0.4429], ["Si", 0.5, 0.3333, 0.4429], ["Si", 0.6667, 0.6667, 0.4429], ["Si", 0.8333, 0.0, 0.4429], ["Si", 0.6667, 0.1667, 0.4429], ["Si", 0.8333, 0.5, 0.4429], ["Si", 0.0, 0.8333, 0.4429], ["Si", 0.0, 0.3333, 0.4429], ["C", 1.0, 0.5, 0.429], ["C", 0.1667, 0.8333, 0.429], ["C", 0.0, 0.0, 0.429], ["C", 0.1667, 0.3333, 0.429], ["C", 0.3333, 0.6667, 0.429], ["C", 0.3333, 0.1667, 0.429], ["C", 0.5, 0.5, 0.429], ["C", 0.6667, 0.8333, 0.429], ["C", 0.5, 1.0, 0.429], ["C", 0.6667, 0.3333, 0.429], ["C", 0.8333, 0.6667, 0.429], ["C", 0.8333, 0.1667, 0.429], ["Si", 1.0, 0.5, 0.3867], ["Si", 0.1667, 0.8333, 0.3867], ["Si", 0.0, 0.0, 0.3867], ["Si", 0.1667, 0.3333, 0.3867], ["Si", 0.3333, 0.6667, 0.3867], ["Si", 0.3333, 0.1667, 0.3867], ["Si", 0.5, 0.5, 0.3867], ["Si", 0.6667, 0.8333, 0.3867], ["Si", 0.5, 1.0, 0.3867], ["Si", 0.6667, 0.3333, 0.3867], ["Si", 0.8333, 0.6667, 0.3867], ["Si", 0.8333, 0.1667, 0.3867], ["C", 0.1667, 0.6667, 0.3726], ["C", 0.3333, 0.0, 0.3726], ["C", 0.1667, 0.1667, 0.3726], ["C", 0.3333, 0.5, 0.3726], ["C", 0.5, 0.8333, 0.3726], ["C", 0.5, 0.3333, 0.3726], ["C", 0.6667, 0.6667, 0.3726], ["C", 0.8333, 0.0, 0.3726], ["C", 0.6667, 0.1667, 0.3726], ["C", 0.8333, 0.5, 0.3726], ["C", 0.0, 0.8333, 0.3726], ["C", 0.0, 0.3333, 0.3726], ["H", 0.1667, 0.6667, 0.3488], ["H", 0.3333, 0.0, 0.3488], ["H", 0.1667, 0.1667, 0.3488], ["H", 0.3333, 0.5, 0.3488], ["H", 0.5, 0.8333, 0.3488], ["H", 0.5, 0.3333, 0.3488], ["H", 0.6667, 0.6667, 0.3488], ["H", 0.8333, 0.0, 0.3488], ["H", 0.6667, 0.1667, 0.3488], ["H", 0.8333, 0.5, 0.3488], ["H", 0.0, 0.8333, 0.3488], ["H", 0.0, 0.3333, 0.3488], ["Si", 0.0016, 0.5019, 0.0019], ["Si", 0.165, 0.8281, 0.0019], ["Si", 0.005, 0.0024, 0.9985], ["Si", 0.1709, 0.341, 0.0015], ["Si", 0.3365, 0.6648, 0.0018], ["Si", 0.3336, 0.168, 0.9994], ["Si", 0.5032, 0.4992, 0.001], ["Si", 0.6689, 0.8332, 0.9981], ["Si", 0.5012, 0.0011, 0.9988], ["Si", 0.6661, 0.3345, 0.0003], ["Si", 0.8439, 0.6673, 0.999], ["Si", 0.8353, 0.1728, 0.9972], ["C", 0.1696, 0.6654, 0.0156], ["C", 0.3328, 0.9983, 0.0135], ["C", 0.1672, 0.1701, 0.0134], ["C", 0.339, 0.5014, 0.0158], ["C", 0.5033, 0.8344, 0.0131], ["C", 0.5001, 0.3327, 0.0146], ["C", 0.6735, 0.6683, 0.0122], ["C", 0.8353, 0.0024, 0.0114], ["C", 0.6674, 0.1674, 0.0133], ["C", 0.8339, 0.4995, 0.0147], ["C", 0.0022, 0.8357, 0.0144], ["C", 0.0005, 0.3346, 0.014], ["Si", 0.1673, 0.6665, 0.057], ["Si", 0.3334, 0.9998, 0.0559], ["Si", 0.1665, 0.167, 0.0558], ["Si", 0.3343, 0.5, 0.057], ["Si", 0.5011, 0.834, 0.0558], ["Si", 0.4998, 0.3329, 0.0563], ["Si", 0.6685, 0.6674, 0.0555], ["Si", 0.8336, 0.0006, 0.0549], ["Si", 0.6669, 0.1667, 0.0556], ["Si", 0.833, 0.4998, 0.0564], ["Si", 1.0, 0.834, 0.0563], ["Si", 0.9994, 0.333, 0.0562], ["C", 0.1667, 0.5, 0.0701], ["C", 0.3333, 0.8333, 0.0701], ["C", 0.1667, 1.0, 0.0701], ["C", 0.3333, 0.3333, 0.0701], ["C", 0.5, 0.6667, 0.0701], ["C", 0.5, 0.1667, 0.0701], ["C", 0.6667, 0.5, 0.0701], ["C", 0.8333, 0.8333, 0.0701], ["C", 0.6667, 1.0, 0.0701], ["C", 0.8333, 0.3333, 0.0701], ["C", 0.0, 0.6667, 0.0701], ["C", 0.0, 0.1667, 0.0701], ["Si", 0.1667, 0.5, 0.1124], ["Si", 0.3333, 0.8333, 0.1124], ["Si", 0.1667, 1.0, 0.1124], ["Si", 0.3333, 0.3333, 0.1124], ["Si", 0.5, 0.6667, 0.1124], ["Si", 0.5, 0.1667, 0.1124], ["Si", 0.6667, 0.5, 0.1124], ["Si", 0.8333, 0.8333, 0.1124], ["Si", 0.6667, 1.0, 0.1124], ["Si", 0.8333, 0.3333, 0.1124], ["Si", 0.0, 0.6667, 0.1124], ["Si", 0.0, 0.1667, 0.1124], ["C", 0.1667, 0.6667, 0.1264], ["C", 0.3333, 0.0, 0.1264], ["C", 0.1667, 0.1667, 0.1264], ["C", 0.3333, 0.5, 0.1264], ["C", 0.5, 0.8333, 0.1264], ["C", 0.5, 0.3333, 0.1264], ["C", 0.6667, 0.6667, 0.1264], ["C", 0.8333, 0.0, 0.1264], ["C", 0.6667, 0.1667, 0.1264], ["C", 0.8333, 0.5, 0.1264], ["C", 0.0, 0.8333, 0.1264], ["C", 0.0, 0.3333, 0.1264], ["Si", 0.1667, 0.6667, 0.1685], ["Si", 0.3333, 0.0, 0.1685], ["Si", 0.1667, 0.1667, 0.1685], ["Si", 0.3333, 0.5, 0.1685], ["Si", 0.5, 0.8333, 0.1685], ["Si", 0.5, 0.3333, 0.1685], ["Si", 0.6667, 0.6667, 0.1685], ["Si", 0.8333, 0.0, 0.1685], ["Si", 0.6667, 0.1667, 0.1685], ["Si", 0.8333, 0.5, 0.1685], ["Si", 0.0, 0.8333, 0.1685], ["Si", 0.0, 0.3333, 0.1685], ["C", 1.0, 0.5, 0.1825], ["C", 0.1667, 0.8333, 0.1825], ["C", 0.0, 0.0, 0.1825], ["C", 0.1667, 0.3333, 0.1825], ["C", 0.3333, 0.6667, 0.1825], ["C", 0.3333, 0.1667, 0.1825], ["C", 0.5, 0.5, 0.1825], ["C", 0.6667, 0.8333, 0.1825], ["C", 0.5, 1.0, 0.1825], ["C", 0.6667, 0.3333, 0.1825], ["C", 0.8333, 0.6667, 0.1825], ["C", 0.8333, 0.1667, 0.1825], ["Si", 1.0, 0.5, 0.2247], ["Si", 0.1667, 0.8333, 0.2247], ["Si", 0.0, 0.0, 0.2247], ["Si", 0.1667, 0.3333, 0.2247], ["Si", 0.3333, 0.6667, 0.2247], ["Si", 0.3333, 0.1667, 0.2247], ["Si", 0.5, 0.5, 0.2247], ["Si", 0.6667, 0.8333, 0.2247], ["Si", 0.5, 1.0, 0.2247], ["Si", 0.6667, 0.3333, 0.2247], ["Si", 0.8333, 0.6667, 0.2247], ["Si", 0.8333, 0.1667, 0.2247], ["C", 0.1667, 0.6667, 0.2388], ["C", 0.3333, 0.0, 0.2388], ["C", 0.1667, 0.1667, 0.2388], ["C", 0.3333, 0.5, 0.2388], ["C", 0.5, 0.8333, 0.2388], ["C", 0.5, 0.3333, 0.2388], ["C", 0.6667, 0.6667, 0.2388], ["C", 0.8333, 0.0, 0.2388], ["C", 0.6667, 0.1667, 0.2388], ["C", 0.8333, 0.5, 0.2388], ["C", 0.0, 0.8333, 0.2388], ["C", 0.0, 0.3333, 0.2388], ["H", 0.1667, 0.6667, 0.2626], ["H", 0.3333, 0.0, 0.2626], ["H", 0.1667, 0.1667, 0.2626], ["H", 0.3333, 0.5, 0.2626], ["H", 0.5, 0.8333, 0.2626], ["H", 0.5, 0.3333, 0.2626], ["H", 0.6667, 0.6667, 0.2626], ["H", 0.8333, 0.0, 0.2626], ["H", 0.6667, 0.1667, 0.2626], ["H", 0.8333, 0.5, 0.2626], ["H", 0.0, 0.8333, 0.2626], ["H", 0.0, 0.3333, 0.2626], ["O", 0.0853, 0.7554, 0.8727], ["Y", 0.9472, 0.699, 0.7469], ["Y", 0.4756, 0.7999, 0.7441], ["Y", 0.9795, 0.2016, 0.6816], ["B", 0.3343, 0.4989, 0.658], ["O", 0.4949, 0.0063, 0.6459], ["O", 0.1131, 0.8672, 0.8159], ["O", 0.0339, 0.1516, 0.9235], ["O", 0.9072, 0.3986, 0.8261], ["O", 0.658, 0.6991, 0.7568], ["O", 0.1932, 0.3676, 0.6486], ["B", 0.2296, 0.2538, 0.7536], ["O", 0.3232, 0.4647, 0.8535], ["O", 0.7684, 0.3571, 0.9182], ["Y", 0.0769, 0.6429, 0.8283], ["B", 0.9488, 0.1247, 0.8988], ["B", 0.1925, 0.4691, 0.7479], ["O", 0.4986, 0.0054, 0.7603], ["O", 0.2417, 0.5069, 0.9214], ["Y", 0.744, 0.4406, 0.8025], ["O", 0.5067, 0.0701, 0.812], ["O", 0.0186, 0.9957, 0.9623], ["O", 0.4619, 0.4989, 0.6467], ["O", 0.3287, 0.1632, 0.9639], ["O", 0.0134, 0.9071, 0.7189], ["B", 0.5601, 0.1012, 0.7829], ["O", 0.9242, 0.0213, 0.8786], ["O", 0.0244, 0.6486, 0.9212], ["O", 0.3328, 0.6434, 0.9654], ["O", 0.8544, 0.1528, 0.8207], ["O", 0.3298, 0.6356, 0.6466], ["Y", 0.0548, 0.9346, 0.8603], ["O", 0.068, 0.3922, 0.7309], ["B", 0.9433, 0.2938, 0.8254], ["O", 0.1807, 0.3791, 0.9656], ["O", 0.8335, 0.6142, 0.8379], ["O", 0.666, 0.8295, 0.9612], ["O", 0.6009, 0.8759, 0.9125], ["Y", 0.3034, 0.9875, 0.9366], ["O", 0.2715, 0.6102, 0.7488], ["B", 0.5645, 0.5362, 0.9375], ["O", 0.5007, 0.5005, 0.9646], ["Y", 0.8055, 0.4809, 0.6779], ["B", 0.7795, 0.6978, 0.8293], ["B", 0.6113, 0.7888, 0.933], ["O", 0.5626, 0.7266, 0.7025], ["O", 0.6794, 0.48, 0.7543], ["O", 0.8384, 0.1943, 0.9613], ["Y", 0.3844, 0.6736, 0.8881], ["O", 0.8111, 0.0145, 0.7011], ["O", 0.881, 0.6639, 0.9632], ["Y", 0.6059, 0.9578, 0.6779], ["Y", 0.9934, 0.402, 0.9223], ["O", 0.8674, 0.3345, 0.7023], ["O", 0.5592, 0.6478, 0.922], ["B", 0.6885, 0.3941, 0.9353], ["O", 0.1471, 0.0991, 0.8149], ["O", 0.9976, 0.5127, 0.6503], ["O", 0.5157, 0.7821, 0.8459], ["O", 0.5442, 0.2624, 0.6918], ["B", 0.4735, 0.5803, 0.7036], ["Y", 0.305, 0.3267, 0.8135], ["B", 0.0121, 0.6638, 0.9532], ["B", 0.0587, 0.0419, 0.9333], ["O", 0.4976, 0.0014, 0.9625], ["O", 0.6618, 0.6254, 0.8075], ["O", 0.4009, 0.8575, 0.7043], ["O", 0.1699, 0.8305, 0.6492], ["O", 0.0179, 0.5834, 0.7137], ["O", 0.671, 0.8377, 0.6478], ["Y", 0.2159, 0.7085, 0.679], ["B", 0.6515, 0.5747, 0.736], ["O", 0.2316, 0.3785, 0.7642], ["O", 0.7676, 0.6339, 0.713], ["O", 0.2743, 0.7933, 0.9058], ["O", 0.641, 0.326, 0.6453], ["O", 0.3369, 0.5081, 0.6901], ["O", 0.6032, 0.0745, 0.8726], ["B", 0.9829, 0.4386, 0.7168], ["O", 0.4042, 0.1062, 0.8559], ["O", 0.0085, 0.5275, 0.9653], ["O", 0.0736, 0.9461, 0.769], ["O", 0.301, 0.6925, 0.8157], ["B", 0.1863, 0.446, 0.8517], ["O", 0.6597, 0.2395, 0.775], ["Y", 0.7327, 0.9887, 0.8519], ["O", 0.1436, 0.7957, 0.9653], ["B", 0.4689, 0.1563, 0.8282], ["O", 0.4724, 0.1252, 0.9068], ["O", 0.3363, 0.2346, 0.7643], ["O", 0.8778, 0.2, 0.8956], ["B", 0.1158, 0.9747, 0.7998], ["O", 0.4929, 0.2889, 0.8189], ["B", 0.1298, 0.7335, 0.8996], ["Y", 0.5242, 0.2566, 0.7396], ["O", 0.8185, 0.1648, 0.6486], ["O", 0.659, 0.3414, 0.9642], ["O", 0.3777, 0.1882, 0.649], ["B", 0.0695, 0.0042, 0.7408], ["O", 0.097, 0.3416, 0.8305], ["O", 0.9906, 0.0181, 0.6514], ["O", 0.8244, 0.6624, 0.6496], ["O", 0.8282, 0.8366, 0.8368], ["B", 0.5103, 0.2481, 0.6623], ["B", 0.2599, 0.5113, 0.951], ["B", 0.6189, 0.6898, 0.7863], ["O", 0.1117, 0.9812, 0.914], ["B", 0.4941, 0.1001, 0.878], ["O", 0.9586, 0.5976, 0.7844], ["B", 0.4401, 0.7375, 0.8199], ["Y", 0.6643, 0.1096, 0.9248], ["O", 0.5264, 0.7424, 0.7932], ["Y", 0.8252, 0.8308, 0.6825], ["O", 0.1186, 0.1513, 0.7363], ["O", 0.5088, 0.4982, 0.7223], ["O", 0.6299, 0.473, 0.9236], ["O", 0.1438, 0.5254, 0.8681]]}, "structure_after_r2scan": {"lattice_angstrom": [[9.228, 5.328, 0.0], [-9.228, 5.328, 0.0], [0.0, 0.0, 44.821]], "sites_fractional": [["Si", 0.9975, 0.4994, 0.6134], ["Si", 0.1657, 0.8326, 0.6131], ["Si", 0.9966, 1.0, 0.6138], ["Si", 0.1696, 0.3376, 0.6112], ["Si", 0.3314, 0.6623, 0.6101], ["Si", 0.3359, 0.1672, 0.6112], ["Si", 0.4942, 0.5005, 0.6103], ["Si", 0.6648, 0.8331, 0.6119], ["Si", 0.4971, 0.9988, 0.6114], ["Si", 0.6591, 0.3291, 0.608], ["Si", 0.83, 0.6654, 0.6123], ["Si", 0.8305, 0.1669, 0.6126], ["C", 0.1645, 0.6651, 0.5982], ["C", 0.3307, 0.9991, 0.5976], ["C", 0.1661, 0.1665, 0.5995], ["C", 0.3309, 0.4992, 0.5953], ["C", 0.4976, 0.8314, 0.5977], ["C", 0.4964, 0.3349, 0.5961], ["C", 0.6646, 0.666, 0.5979], ["C", 0.8319, 0.0005, 0.5981], ["C", 0.6649, 0.1652, 0.5969], ["C", 0.8307, 0.4983, 0.5982], ["C", 0.998, 0.8334, 0.5991], ["C", 0.9995, 0.3338, 0.5987], ["Si", 0.1661, 0.6662, 0.5558], ["Si", 0.3325, 0.9995, 0.5556], ["Si", 0.1663, 0.1662, 0.556], ["Si", 0.3327, 0.4998, 0.5543], ["Si", 0.4996, 0.833, 0.5555], ["Si", 0.4989, 0.3337, 0.5546], ["Si", 0.6665, 0.6667, 0.5555], ["Si", 0.8332, 0.0, 0.5559], ["Si", 0.6666, 0.1658, 0.5551], ["Si", 0.8334, 0.5, 0.5555], ["Si", 0.9996, 0.8336, 0.5562], ["Si", 0.0, 0.3336, 0.5559], ["C", 0.1667, 0.5, 0.5413], ["C", 0.3333, 0.8333, 0.5413], ["C", 0.1667, 1.0, 0.5413], ["C", 0.3333, 0.3333, 0.5413], ["C", 0.5, 0.6667, 0.5413], ["C", 0.5, 0.1667, 0.5413], ["C", 0.6667, 0.5, 0.5413], ["C", 0.8333, 0.8333, 0.5413], ["C", 0.6667, 1.0, 0.5413], ["C", 0.8333, 0.3333, 0.5413], ["C", 0.0, 0.6667, 0.5413], ["C", 0.0, 0.1667, 0.5413], ["Si", 0.1667, 0.5, 0.4991], ["Si", 0.3333, 0.8333, 0.4991], ["Si", 0.1667, 1.0, 0.4991], ["Si", 0.3333, 0.3333, 0.4991], ["Si", 0.5, 0.6667, 0.4991], ["Si", 0.5, 0.1667, 0.4991], ["Si", 0.6667, 0.5, 0.4991], ["Si", 0.8333, 0.8333, 0.4991], ["Si", 0.6667, 1.0, 0.4991], ["Si", 0.8333, 0.3333, 0.4991], ["Si", 0.0, 0.6667, 0.4991], ["Si", 0.0, 0.1667, 0.4991], ["C", 0.1667, 0.6667, 0.485], ["C", 0.3333, 0.0, 0.485], ["C", 0.1667, 0.1667, 0.485], ["C", 0.3333, 0.5, 0.485], ["C", 0.5, 0.8333, 0.485], ["C", 0.5, 0.3333, 0.485], ["C", 0.6667, 0.6667, 0.485], ["C", 0.8333, 0.0, 0.485], ["C", 0.6667, 0.1667, 0.485], ["C", 0.8333, 0.5, 0.485], ["C", 0.0, 0.8333, 0.485], ["C", 0.0, 0.3333, 0.485], ["Si", 0.1667, 0.6667, 0.4429], ["Si", 0.3333, 0.0, 0.4429], ["Si", 0.1667, 0.1667, 0.4429], ["Si", 0.3333, 0.5, 0.4429], ["Si", 0.5, 0.8333, 0.4429], ["Si", 0.5, 0.3333, 0.4429], ["Si", 0.6667, 0.6667, 0.4429], ["Si", 0.8333, 0.0, 0.4429], ["Si", 0.6667, 0.1667, 0.4429], ["Si", 0.8333, 0.5, 0.4429], ["Si", 0.0, 0.8333, 0.4429], ["Si", 0.0, 0.3333, 0.4429], ["C", 1.0, 0.5, 0.429], ["C", 0.1667, 0.8333, 0.429], ["C", 0.0, 0.0, 0.429], ["C", 0.1667, 0.3333, 0.429], ["C", 0.3333, 0.6667, 0.429], ["C", 0.3333, 0.1667, 0.429], ["C", 0.5, 0.5, 0.429], ["C", 0.6667, 0.8333, 0.429], ["C", 0.5, 1.0, 0.429], ["C", 0.6667, 0.3333, 0.429], ["C", 0.8333, 0.6667, 0.429], ["C", 0.8333, 0.1667, 0.429], ["Si", 1.0, 0.5, 0.3867], ["Si", 0.1667, 0.8333, 0.3867], ["Si", 0.0, 0.0, 0.3867], ["Si", 0.1667, 0.3333, 0.3867], ["Si", 0.3333, 0.6667, 0.3867], ["Si", 0.3333, 0.1667, 0.3867], ["Si", 0.5, 0.5, 0.3867], ["Si", 0.6667, 0.8333, 0.3867], ["Si", 0.5, 1.0, 0.3867], ["Si", 0.6667, 0.3333, 0.3867], ["Si", 0.8333, 0.6667, 0.3867], ["Si", 0.8333, 0.1667, 0.3867], ["C", 0.1667, 0.6667, 0.3726], ["C", 0.3333, 0.0, 0.3726], ["C", 0.1667, 0.1667, 0.3726], ["C", 0.3333, 0.5, 0.3726], ["C", 0.5, 0.8333, 0.3726], ["C", 0.5, 0.3333, 0.3726], ["C", 0.6667, 0.6667, 0.3726], ["C", 0.8333, 0.0, 0.3726], ["C", 0.6667, 0.1667, 0.3726], ["C", 0.8333, 0.5, 0.3726], ["C", 0.0, 0.8333, 0.3726], ["C", 0.0, 0.3333, 0.3726], ["H", 0.1667, 0.6667, 0.3488], ["H", 0.3333, 0.0, 0.3488], ["H", 0.1667, 0.1667, 0.3488], ["H", 0.3333, 0.5, 0.3488], ["H", 0.5, 0.8333, 0.3488], ["H", 0.5, 0.3333, 0.3488], ["H", 0.6667, 0.6667, 0.3488], ["H", 0.8333, 0.0, 0.3488], ["H", 0.6667, 0.1667, 0.3488], ["H", 0.8333, 0.5, 0.3488], ["H", 0.0, 0.8333, 0.3488], ["H", 0.0, 0.3333, 0.3488], ["Si", 0.0011, 0.5025, 0.0019], ["Si", 0.1645, 0.8277, 0.0019], ["Si", 0.0048, 0.0024, 0.9984], ["Si", 0.1704, 0.3411, 0.0011], ["Si", 0.3366, 0.6648, 0.0013], ["Si", 0.3336, 0.1679, 0.9991], ["Si", 0.5033, 0.4982, 0.0006], ["Si", 0.6685, 0.8323, 0.9977], ["Si", 0.5011, 0.0004, 0.9987], ["Si", 0.6664, 0.3341, 0.0006], ["Si", 0.8432, 0.667, 0.9989], ["Si", 0.8343, 0.1703, 0.9979], ["C", 0.1701, 0.6653, 0.0154], ["C", 0.333, 0.9982, 0.0132], ["C", 0.1673, 0.1705, 0.013], ["C", 0.3389, 0.501, 0.0152], ["C", 0.5032, 0.8338, 0.0127], ["C", 0.5002, 0.3323, 0.0144], ["C", 0.6726, 0.6677, 0.0119], ["C", 0.8349, 0.0008, 0.0113], ["C", 0.6672, 0.1667, 0.0133], ["C", 0.8337, 0.4994, 0.0148], ["C", 0.0019, 0.8359, 0.0143], ["C", 0.0002, 0.3343, 0.0138], ["Si", 0.1675, 0.6664, 0.0569], ["Si", 0.3333, 0.9996, 0.0558], ["Si", 0.1665, 0.1673, 0.0557], ["Si", 0.3343, 0.4998, 0.0567], ["Si", 0.5008, 0.8336, 0.0556], ["Si", 0.4996, 0.3328, 0.0562], ["Si", 0.6684, 0.6671, 0.0554], ["Si", 0.8334, 0.0, 0.055], ["Si", 0.6667, 0.1664, 0.0556], ["Si", 0.8329, 0.4998, 0.0565], ["Si", 0.9998, 0.834, 0.0562], ["Si", 0.9993, 0.333, 0.0561], ["C", 0.1667, 0.5, 0.0701], ["C", 0.3333, 0.8333, 0.0701], ["C", 0.1667, 1.0, 0.0701], ["C", 0.3333, 0.3333, 0.0701], ["C", 0.5, 0.6667, 0.0701], ["C", 0.5, 0.1667, 0.0701], ["C", 0.6667, 0.5, 0.0701], ["C", 0.8333, 0.8333, 0.0701], ["C", 0.6667, 1.0, 0.0701], ["C", 0.8333, 0.3333, 0.0701], ["C", 0.0, 0.6667, 0.0701], ["C", 0.0, 0.1667, 0.0701], ["Si", 0.1667, 0.5, 0.1124], ["Si", 0.3333, 0.8333, 0.1124], ["Si", 0.1667, 1.0, 0.1124], ["Si", 0.3333, 0.3333, 0.1124], ["Si", 0.5, 0.6667, 0.1124], ["Si", 0.5, 0.1667, 0.1124], ["Si", 0.6667, 0.5, 0.1124], ["Si", 0.8333, 0.8333, 0.1124], ["Si", 0.6667, 1.0, 0.1124], ["Si", 0.8333, 0.3333, 0.1124], ["Si", 0.0, 0.6667, 0.1124], ["Si", 0.0, 0.1667, 0.1124], ["C", 0.1667, 0.6667, 0.1264], ["C", 0.3333, 0.0, 0.1264], ["C", 0.1667, 0.1667, 0.1264], ["C", 0.3333, 0.5, 0.1264], ["C", 0.5, 0.8333, 0.1264], ["C", 0.5, 0.3333, 0.1264], ["C", 0.6667, 0.6667, 0.1264], ["C", 0.8333, 0.0, 0.1264], ["C", 0.6667, 0.1667, 0.1264], ["C", 0.8333, 0.5, 0.1264], ["C", 0.0, 0.8333, 0.1264], ["C", 0.0, 0.3333, 0.1264], ["Si", 0.1667, 0.6667, 0.1685], ["Si", 0.3333, 0.0, 0.1685], ["Si", 0.1667, 0.1667, 0.1685], ["Si", 0.3333, 0.5, 0.1685], ["Si", 0.5, 0.8333, 0.1685], ["Si", 0.5, 0.3333, 0.1685], ["Si", 0.6667, 0.6667, 0.1685], ["Si", 0.8333, 0.0, 0.1685], ["Si", 0.6667, 0.1667, 0.1685], ["Si", 0.8333, 0.5, 0.1685], ["Si", 0.0, 0.8333, 0.1685], ["Si", 0.0, 0.3333, 0.1685], ["C", 1.0, 0.5, 0.1825], ["C", 0.1667, 0.8333, 0.1825], ["C", 0.0, 0.0, 0.1825], ["C", 0.1667, 0.3333, 0.1825], ["C", 0.3333, 0.6667, 0.1825], ["C", 0.3333, 0.1667, 0.1825], ["C", 0.5, 0.5, 0.1825], ["C", 0.6667, 0.8333, 0.1825], ["C", 0.5, 1.0, 0.1825], ["C", 0.6667, 0.3333, 0.1825], ["C", 0.8333, 0.6667, 0.1825], ["C", 0.8333, 0.1667, 0.1825], ["Si", 1.0, 0.5, 0.2247], ["Si", 0.1667, 0.8333, 0.2247], ["Si", 0.0, 0.0, 0.2247], ["Si", 0.1667, 0.3333, 0.2247], ["Si", 0.3333, 0.6667, 0.2247], ["Si", 0.3333, 0.1667, 0.2247], ["Si", 0.5, 0.5, 0.2247], ["Si", 0.6667, 0.8333, 0.2247], ["Si", 0.5, 1.0, 0.2247], ["Si", 0.6667, 0.3333, 0.2247], ["Si", 0.8333, 0.6667, 0.2247], ["Si", 0.8333, 0.1667, 0.2247], ["C", 0.1667, 0.6667, 0.2388], ["C", 0.3333, 0.0, 0.2388], ["C", 0.1667, 0.1667, 0.2388], ["C", 0.3333, 0.5, 0.2388], ["C", 0.5, 0.8333, 0.2388], ["C", 0.5, 0.3333, 0.2388], ["C", 0.6667, 0.6667, 0.2388], ["C", 0.8333, 0.0, 0.2388], ["C", 0.6667, 0.1667, 0.2388], ["C", 0.8333, 0.5, 0.2388], ["C", 0.0, 0.8333, 0.2388], ["C", 0.0, 0.3333, 0.2388], ["H", 0.1667, 0.6667, 0.2626], ["H", 0.3333, 0.0, 0.2626], ["H", 0.1667, 0.1667, 0.2626], ["H", 0.3333, 0.5, 0.2626], ["H", 0.5, 0.8333, 0.2626], ["H", 0.5, 0.3333, 0.2626], ["H", 0.6667, 0.6667, 0.2626], ["H", 0.8333, 0.0, 0.2626], ["H", 0.6667, 0.1667, 0.2626], ["H", 0.8333, 0.5, 0.2626], ["H", 0.0, 0.8333, 0.2626], ["H", 0.0, 0.3333, 0.2626], ["O", 0.094, 0.7556, 0.8716], ["Y", 0.9278, 0.6802, 0.7462], ["Y", 0.419, 0.7799, 0.749], ["Y", 0.9926, 0.1797, 0.6794], ["B", 0.3366, 0.496, 0.6584], ["O", 0.4999, 0.0019, 0.6471], ["O", 0.1153, 0.8624, 0.8133], ["O", 0.0382, 0.1571, 0.9227], ["O", 0.9168, 0.3982, 0.8266], ["O", 0.7076, 0.7058, 0.7568], ["O", 0.1953, 0.3637, 0.6485], ["B", 0.24, 0.2372, 0.7462], ["O", 0.3431, 0.4613, 0.845], ["O", 0.7743, 0.3514, 0.9193], ["Y", 0.0841, 0.6432, 0.8256], ["B", 0.9572, 0.1281, 0.8969], ["B", 0.1626, 0.4306, 0.741], ["O", 0.4951, 0.0121, 0.7591], ["O", 0.239, 0.5069, 0.92], ["Y", 0.7465, 0.4341, 0.8033], ["O", 0.4891, 0.0516, 0.8116], ["O", 0.0175, 0.9995, 0.9619], ["O", 0.4635, 0.4977, 0.6466], ["O", 0.3276, 0.1618, 0.9636], ["O", 0.0097, 0.8787, 0.7155], ["B", 0.5566, 0.094, 0.784], ["O", 0.9543, 0.044, 0.8747], ["O", 0.0253, 0.6556, 0.9208], ["O", 0.336, 0.6452, 0.9645], ["O", 0.8615, 0.1516, 0.8219], ["O", 0.3273, 0.6313, 0.6473], ["Y", 0.0722, 0.9395, 0.8585], ["O", 0.0349, 0.3552, 0.7237], ["B", 0.9531, 0.2941, 0.8244], ["O", 0.177, 0.3824, 0.9647], ["O", 0.8465, 0.6117, 0.8378], ["O", 0.6668, 0.8301, 0.9605], ["O", 0.611, 0.874, 0.9107], ["Y", 0.3012, 0.9843, 0.9372], ["O", 0.2305, 0.5716, 0.7444], ["B", 0.5693, 0.5336, 0.9374], ["O", 0.5006, 0.4963, 0.964], ["Y", 0.7937, 0.4714, 0.677], ["B", 0.7912, 0.6956, 0.8302], ["B", 0.6167, 0.7867, 0.9322], ["O", 0.5505, 0.7286, 0.7062], ["O", 0.6757, 0.4674, 0.7549], ["O", 0.8381, 0.1885, 0.9615], ["Y", 0.3886, 0.6763, 0.8862], ["O", 0.8124, 0.0056, 0.6996], ["O", 0.8796, 0.6629, 0.9631], ["Y", 0.5939, 0.9407, 0.681], ["Y", 0.9885, 0.3672, 0.9294], ["O", 0.7986, 0.3232, 0.7145], ["O", 0.5638, 0.6451, 0.9216], ["B", 0.6952, 0.3923, 0.9358], ["O", 0.1523, 0.094, 0.8093], ["O", 0.9905, 0.5041, 0.6504], ["O", 0.5147, 0.7827, 0.8419], ["O", 0.5259, 0.2619, 0.6909], ["B", 0.4669, 0.5817, 0.7069], ["Y", 0.3102, 0.3176, 0.8058], ["B", 0.0109, 0.6638, 0.9526], ["B", 0.062, 0.0458, 0.9332], ["O", 0.4977, 0.0002, 0.9622], ["O", 0.6782, 0.6292, 0.8076], ["O", 0.3775, 0.8437, 0.7064], ["O", 0.1688, 0.8238, 0.6491], ["O", 0.998, 0.5602, 0.7123], ["O", 0.6648, 0.8321, 0.6484], ["Y", 0.1988, 0.6916, 0.6789], ["B", 0.649, 0.5644, 0.7366], ["O", 0.2145, 0.3475, 0.7558], ["O", 0.75, 0.6099, 0.7108], ["O", 0.2771, 0.7889, 0.9054], ["O", 0.6314, 0.3175, 0.645], ["O", 0.339, 0.5021, 0.6906], ["O", 0.5956, 0.0653, 0.8711], ["B", 0.9419, 0.4127, 0.7185], ["O", 0.3894, 0.0898, 0.8554], ["O", 0.0076, 0.5271, 0.9651], ["O", 0.0846, 0.9348, 0.7648], ["O", 0.3299, 0.7172, 0.8029], ["B", 0.2126, 0.4543, 0.8438], ["O", 0.6702, 0.228, 0.7793], ["Y", 0.7395, 0.9874, 0.8524], ["O", 0.1426, 0.7952, 0.9653], ["B", 0.4569, 0.1413, 0.8277], ["O", 0.4665, 0.1155, 0.9059], ["O", 0.3513, 0.2321, 0.7586], ["O", 0.8695, 0.1868, 0.8956], ["B", 0.1214, 0.9673, 0.7956], ["O", 0.488, 0.2754, 0.8183], ["B", 0.1312, 0.7313, 0.8993], ["Y", 0.558, 0.2433, 0.7373], ["O", 0.8321, 0.1718, 0.6491], ["O", 0.6607, 0.3388, 0.9644], ["O", 0.367, 0.1822, 0.6479], ["B", 0.079, 0.9839, 0.7356], ["O", 0.109, 0.344, 0.8252], ["O", 0.9892, 0.006, 0.6507], ["O", 0.8204, 0.6569, 0.6491], ["O", 0.8359, 0.8321, 0.8394], ["B", 0.4982, 0.2443, 0.6615], ["B", 0.2619, 0.5154, 0.9498], ["B", 0.6512, 0.6997, 0.7847], ["O", 0.1149, 0.9854, 0.914], ["B", 0.4844, 0.0875, 0.877], ["O", 0.9577, 0.5857, 0.7833], ["B", 0.4589, 0.7479, 0.8139], ["Y", 0.6583, 0.1028, 0.924], ["O", 0.5588, 0.7542, 0.7891], ["Y", 0.8145, 0.8159, 0.6822], ["O", 0.137, 0.1288, 0.7279], ["O", 0.502, 0.5067, 0.7274], ["O", 0.6379, 0.4723, 0.9238], ["O", 0.1869, 0.5511, 0.8584]]}, "definitions": "The barrier for holes is the channel's valence edge less the insulator's, and that for electrons is the insulator's conduction edge less the channel's. By our own rule, the glass's valence edge passes over one filled level for every 20 anions, which in oxides usually puts it 0.2 to 0.7 eV under the highest, and with nitrogen can put it further. Its conduction edge passes over up to as many empty levels that are spread over fewer than ten atoms.", "run_times": ["r²SCAN and HSE06 on the channel's crystal (8 atoms): 8 s on 16 vCPUs (Intel Xeon).", "melt, quench and vibrations of the glass with PET-MAD, 6 runs (120 atoms): 2,183 to 2,695 s each on 4 vCPUs (AMD EPYC).", "r²SCAN relaxation of the glass in the DFT code, 6 runs (120 atoms): 312 to 987 s each on 16 vCPUs (Intel Xeon).", "levels of the glass in the DFT code, once with HSE06 and twice with dielectric-dependent PBE0, 6 runs (120 atoms): 339 to 738 s each on 16 vCPUs (Intel Xeon).", "melt and quench of the insulator on the channel with PET-MAD, 10 runs (285 atoms): 824 to 1,957 s each on 16 vCPUs (AMD EPYC, Intel Xeon).", "r²SCAN relaxation of the stack in the DFT code, 10 runs (381 atoms): 216 to 492 s each on 16 vCPUs (Intel Xeon)."]}